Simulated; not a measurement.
{"material": "β-Al₁.₅Ga₀.₅O₃/β-Al₀.₅Ga₁.₅O₃ on β-Al₀.₅Ga₁.₅O₃(−201)", "family": "junctions of β-Ga₂O₃'s alloys", "design": {"substrate": "beta-Al0.5Ga1.5O3", "face": "-201", "first": "beta-Al1.5Ga0.5O3", "second": "beta-Al0.5Ga1.5O3"}, "junction": "β-Al₁.₅Ga₀.₅O₃/β-Al₀.₅Ga₁.₅O₃ on β-Al₀.₅Ga₁.₅O₃(−201)", "structure": "β-gallia", "substrate": "β-Al₀.₅Ga₁.₅O₃", "face": "(−201)", "method": {"program": "dft", "version": "0.2.0 for most permittivities and relaxations of superlattices", "settings": "PAW at 520 eV. Each layer is relaxed in r²SCAN as a strained bulk crystal. Its band edges are those of a dielectric-dependent hybrid, which is PBE0 with its share of exact exchange set once to the inverse of the layer's electronic permittivity in r²SCAN. r²SCAN adds the shifts from a finer k-mesh and from spin–orbit coupling. The potentials at the atoms of an r²SCAN superlattice line up the two layers, whose middles are held while the interfaces relax, and the barriers are the mean of its two interfaces'."}, "check_against_measurements": {"summary": "The barrier for electrons was compared with 10 measured junctions of β-(Al,Ga)₂O₃ on β-Ga₂O₃ (Bhuiyan et al., 2020, 2021 and 2023; Wakabayashi et al., 2018), each a valence offset from photoemission plus measured gaps, with up to 52% Al, which was rounded to eighths. Its mean error was 0.07 eV in a value and 0.12 eV in a change between two junctions, but nine of the ten come from one laboratory and are uncertain by 0.15 to 0.2 eV, and four are on (100), which isn't offered here since its calculated value depends by up to 0.2 eV on where the alloy's cell is cut. The barrier for holes, on which the type of alignment rests, failed its check, and the face's effect, alloys with In or more Al, other substrates and the gaps are unchecked.", "properties": {"barrier for electrons": {"bar": "met", "least_change_taken_as_resolved": "0.2 eV"}}, "failed": {"barrier for holes": "an error in a change of 0.133 eV, against a bar of 0.06 and 0.125 for predicting no change"}}, "warnings": "An alloy is one small ordered cell, the interfaces are undoped, and the atoms don't vibrate. Whether a layer could be grown, or would relax its strain, separate or take another structure, is untested.", "definitions": "The barrier for electrons is the second layer's conduction edge less the first's, and that for holes is the first's valence edge less the second's. Of the four methods, the last is the result, and the only one that the check against measurements speaks of. The substrate only sets the lattice in the plane. Strain is positive under tension, against a lattice that in an alloy is interpolated linearly between calculated ones.", "barriers_from_the_first_layer_into_the_second_eV": {"r²SCAN": {"electrons": -0.817, "holes": -0.074}, "HSE06": {"electrons": -0.759, "holes": -0.116}, "dielectric-dependent hybrid": {"electrons": -0.887, "holes": -0.351}, "that hybrid with spin–orbit coupling": {"electrons": -0.887, "holes": -0.351}}, "calculated_alignment": "straddling (type I)", "layers": [{"material": "β-Al₁.₅Ga₀.₅O₃", "is_an_ordered_model_of_an_alloy": true, "strains_along_the_cell_vectors_in_the_plane_percent": [1.91, 2.21], "principal_strains_in_the_plane_percent": [1.91, 2.21], "strain_along_the_growth_percent": -1.3, "mean_bonds_A": {"Al–O": 1.952, "Al–O in tetrahedra": 1.783, "Ga–O in tetrahedra": 1.849}, "electronic_permittivity_r2scan": 3.18, "share_of_exact_exchange": 0.314, "orbitals_of_the_edges_r2scan": {"valence": {"O 2p": 0.976, "Al 3p": 0.011}, "conduction": {"O 2s": 0.3, "O 2p": 0.08, "Al 3s": 0.277, "Al 3p": 0.014, "Ga 4s": 0.328}}, "gap_eV": {"r²SCAN": 4.261, "HSE06": 5.378, "dielectric-dependent hybrid": 6.791, "that hybrid with spin–orbit coupling": 6.791}, "structure_before_relaxing_A": {"symbols": ["O", "O", "O", "O", "O", "O", "O", "O", "O", "O", "O", "O", "Al", "Al", "Al", "Al", "Al", "Ga", "Al", "Ga"], "cell": [[14.598322, 0.0, 0.0], [0.0, 3.007, 0.0], [3.303268, 0.0, 4.519707]], "positions": [[3.242319, 0.0, 0.980777], [10.54148, 1.5035, 0.980777], [12.916318, 0.0, 0.994336], [5.617157, 1.5035, 0.994336], [8.116134, 0.0, 1.197722], [15.415295, 1.5035, 1.197722], [9.785456, 0.0, 3.321985], [2.486295, 1.5035, 3.321985], [4.985272, 0.0, 3.525372], [12.284433, 1.5035, 3.525372], [14.659271, 0.0, 3.538931], [7.36011, 1.5035, 3.538931], [4.983249, 0.0, 0.027118], [12.28241, 1.5035, 0.027118], [12.918341, 0.0, 4.492589], [5.61918, 1.5035, 4.492589], [14.556231, 0.0, 1.740087], [7.25707, 1.5035, 1.740087], [3.345359, 0.0, 2.77962], [10.64452, 1.5035, 2.77962]]}, "structure_after_relaxing_A": {"symbols": ["O", "O", "O", "O", "O", "O", "O", "O", "O", "O", "O", "O", "Al", "Al", "Al", "Al", "Al", "Ga", "Al", "Ga"], "cell": [[14.598322, 0.0, 0.0], [0.0, 3.007, 0.0], [3.406111, 0.0, 4.515587]], "positions": [[3.259738, -0.0, 1.01648], [10.627415, 1.5035, 0.944037], [13.019596, 0.0, 0.917111], [5.612834, 1.5035, 0.965994], [8.207339, 0.0, 1.146687], [15.421788, 1.5035, 1.209119], [9.797094, -0.0, 3.3689], [2.582644, 1.5035, 3.306468], [4.984837, -0.0, 3.598476], [12.391599, 1.5035, 3.549593], [14.744694, 0.0, 3.499107], [7.377017, 1.5035, 3.57155], [4.926134, -0.0, 0.033638], [12.319213, 1.5035, -0.013476], [13.078299, 0.0, 4.48195], [5.685219, 1.5035, 4.529064], [14.609784, 0.0, 1.700887], [7.295832, 1.5035, 1.701969], [3.394649, 0.0, 2.8147], [10.7086, 1.5035, 2.813618]]}}, {"material": "β-Al₀.₅Ga₁.₅O₃", "is_an_ordered_model_of_an_alloy": true, "strains_along_the_cell_vectors_in_the_plane_percent": [0.0, 0.0], "principal_strains_in_the_plane_percent": [0.0, 0.0], "strain_along_the_growth_percent": -0.04, "mean_bonds_A": {"Al–O": 1.941, "Ga–O": 1.99, "Ga–O in tetrahedra": 1.843}, "electronic_permittivity_r2scan": 3.56, "share_of_exact_exchange": 0.281, "orbitals_of_the_edges_r2scan": {"valence": {"O 2p": 0.984, "Ga 3d": 0.011}, "conduction": {"O 2s": 0.307, "O 2p": 0.046, "Al 3s": 0.075, "Ga 4s": 0.559, "Ga 4p": 0.012}}, "gap_eV": {"r²SCAN": 3.37, "HSE06": 4.502, "dielectric-dependent hybrid": 5.553, "that hybrid with spin–orbit coupling": 5.554}, "structure_before_relaxing_A": {"symbols": ["O", "O", "O", "O", "O", "O", "O", "O", "O", "O", "O", "O", "Al", "Ga", "Al", "Ga", "Ga", "Ga", "Ga", "Ga"], "cell": [[14.598322, 0.0, 0.0], [0.0, 3.007, 0.0], [3.398324, 0.0, 4.651937]], "positions": [[3.262946, 0.0, 1.00947], [10.562107, 1.5035, 1.00947], [12.93723, 0.0, 1.023426], [5.638069, 1.5035, 1.023426], [8.141324, 0.0, 1.232763], [15.440485, 1.5035, 1.232763], [9.855323, 0.0, 3.419173], [2.556162, 1.5035, 3.419173], [5.059416, 0.0, 3.62851], [12.358577, 1.5035, 3.62851], [14.7337, 0.0, 3.642466], [7.434539, 1.5035, 3.642466], [4.983819, 0.0, 0.027912], [12.28298, 1.5035, 0.027912], [13.012827, 0.0, 4.624025], [5.713666, 1.5035, 4.624025], [14.592828, 0.0, 1.790996], [7.293667, 1.5035, 1.790996], [3.403818, 0.0, 2.860941], [10.702979, 1.5035, 2.860941]]}, "structure_after_relaxing_A": {"symbols": ["O", "O", "O", "O", "O", "O", "O", "O", "O", "O", "O", "O", "Al", "Ga", "Al", "Ga", "Ga", "Ga", "Ga", "Ga"], "cell": [[14.598322, 0.0, 0.0], [0.0, 3.007, 0.0], [3.409314, 0.0, 4.650172]], "positions": [[3.338374, 0.0, 0.98453], [10.512331, 1.5035, 1.007306], [12.917642, -0.0, 1.042019], [5.651701, 1.5035, 0.962062], [8.175895, 0.0, 1.195284], [15.456874, 1.5035, 1.225825], [9.831742, -0.0, 3.454888], [2.550763, 1.5035, 3.424346], [5.089994, 0.0, 3.608153], [12.355935, 1.5035, 3.68811], [14.669262, -0.0, 3.665642], [7.495305, 1.5035, 3.642866], [5.008278, 0.0, 0.000463], [12.252828, 1.5035, 0.022596], [12.999359, -0.0, 4.649708], [5.754809, 1.5035, 4.627576], [14.579031, -0.0, 1.806134], [7.297231, 1.5035, 1.777911], [3.428606, 0.0, 2.844038], [10.710405, 1.5035, 2.872261]]}}], "superlattice": {"thicknesses_A": {"β-Al₀.₅Ga₁.₅O₃": 14.0, "β-Al₁.₅Ga₀.₅O₃": 13.5}, "atoms_held": [1, 4, 7, 10, 13, 16, 19, 22, 25, 28, 31, 34, 37, 40, 43, 46, 49, 52, 55, 58, 61, 64, 67, 70, 73, 76, 79, 82, 85, 88, 91, 94, 97, 100, 103, 106, 109, 112, 115, 118], "structure_before_relaxing_A": {"symbols": ["O", "O", "O", "O", "O", "O", "O", "O", "O", "O", "O", "O", "O", "O", "O", "O", "O", "O", "O", "O", "O", "O", "O", "O", "O", "O", "O", "O", "O", "O", "O", "O", "O", "O", "O", "O", "Al", "Al", "Al", "Ga", "Ga", "Ga", "Al", "Al", "Al", "Ga", "Ga", "Ga", "Ga", "Ga", "Ga", "Ga", "Ga", "Ga", "Ga", "Ga", "Ga", "Ga", "Ga", "Ga", "O", "O", "O", "O", "O", "O", "O", "O", "O", "O", "O", "O", "O", "O", "O", "O", "O", "O", "O", "O", "O", "O", "O", "O", "O", "O", "O", "O", "O", "O", "O", "O", "O", "O", "O", "O", "Al", "Al", "Al", "Al", "Al", "Al", "Al", "Al", "Al", "Al", "Al", "Al", "Al", "Al", "Al", "Ga", "Ga", "Ga", "Al", "Al", "Al", "Ga", "Ga", "Ga"], "cell": [[14.598322, 0.0, 0.0], [0.0, 3.007, 0.0], [5.847953, 0.0, 27.497277]], "positions": [[3.338374, 0.0, 0.98453], [6.747688, 0.0, 5.634702], [10.157002, 0.0, 10.284874], [10.512331, 1.5035, 1.007306], [13.921645, 1.5035, 5.657478], [2.732637, 1.5035, 10.30765], [12.917642, 0.0, 1.042019], [1.728634, 0.0, 5.692191], [5.137948, 0.0, 10.342363], [5.651701, 1.5035, 0.962062], [9.061015, 1.5035, 5.612234], [12.470329, 1.5035, 10.262406], [8.175895, 0.0, 1.195284], [11.585209, 0.0, 5.845456], [14.994523, 0.0, 10.495628], [0.858552, 1.5035, 1.225825], [4.267866, 1.5035, 5.875997], [7.67718, 1.5035, 10.526169], [9.831742, 0.0, 3.454888], [13.241056, 0.0, 8.10506], [16.65037, 0.0, 12.755232], [2.550763, 1.5035, 3.424346], [5.960077, 1.5035, 8.074518], [9.369391, 1.5035, 12.72469], [5.089994, 0.0, 3.608153], [8.499308, 0.0, 8.258325], [11.908622, 0.0, 12.908497], [12.355935, 1.5035, 3.68811], [15.765249, 1.5035, 8.338282], [4.576241, 1.5035, 12.988454], [14.669262, 0.0, 3.665642], [3.480254, 0.0, 8.315814], [6.889568, 0.0, 12.965986], [7.495305, 1.5035, 3.642866], [10.904619, 1.5035, 8.293038], [14.313933, 1.5035, 12.94321], [5.008278, 0.0, 0.000463], [8.417592, 0.0, 4.650635], [11.826906, 0.0, 9.300807], [12.252828, 1.5035, 0.022596], [1.06382, 1.5035, 4.672768], [4.473134, 1.5035, 9.32294], [12.999359, 0.0, 4.649708], [16.408673, 0.0, 9.29988], [5.219665, 0.0, 13.950052], [5.754809, 1.5035, 4.627576], [9.164123, 1.5035, 9.277748], [12.573437, 1.5035, 13.92792], [14.579031, 0.0, 1.806134], [3.390023, 0.0, 6.456306], [6.799337, 0.0, 11.106478], [7.297231, 1.5035, 1.777911], [10.706545, 1.5035, 6.428083], [14.115859, 1.5035, 11.078255], [3.428606, 0.0, 2.844038], [6.83792, 0.0, 7.49421], [10.247234, 0.0, 12.144382], [10.710405, 1.5035, 2.872261], [14.119719, 1.5035, 7.522433], [2.930711, 1.5035, 12.172605], [13.48768, 0.0, 14.966996], [16.893791, 0.0, 19.482583], [5.70158, 0.0, 23.99817], [6.257035, 1.5035, 14.894553], [9.663146, 1.5035, 19.41014], [13.069257, 1.5035, 23.925727], [8.649216, 0.0, 14.867627], [12.055327, 0.0, 19.383214], [15.461438, 0.0, 23.898801], [15.840776, 1.5035, 14.91651], [4.648565, 1.5035, 19.432097], [8.054676, 1.5035, 23.947684], [3.836959, 0.0, 15.097203], [7.24307, 0.0, 19.61279], [10.649181, 0.0, 24.128377], [11.051408, 1.5035, 15.159635], [14.457519, 1.5035, 19.675222], [17.86363, 1.5035, 24.190809], [5.426714, 0.0, 17.319416], [8.832825, 0.0, 21.835003], [12.238936, 0.0, 26.35059], [12.810586, 1.5035, 17.256984], [16.216697, 1.5035, 21.772571], [19.622808, 1.5035, 26.288158], [15.212779, 0.0, 17.548992], [18.61889, 0.0, 22.064579], [7.426679, 0.0, 26.580166], [8.021219, 1.5035, 17.500109], [11.42733, 1.5035, 22.015696], [14.833441, 1.5035, 26.531283], [10.374314, 0.0, 17.449623], [13.780425, 0.0, 21.96521], [17.186536, 0.0, 26.480797], [17.604959, 1.5035, 17.522066], [6.412748, 1.5035, 22.037653], [9.818859, 1.5035, 26.55324], [15.154076, 0.0, 13.984154], [3.961865, 0.0, 18.499741], [7.367976, 0.0, 23.015328], [7.948833, 1.5035, 13.93704], [11.354944, 1.5035, 18.452627], [14.761055, 1.5035, 22.968214], [8.707919, 0.0, 18.432466], [12.11403, 0.0, 22.948053], [15.520141, 0.0, 27.46364], [15.913161, 1.5035, 18.47958], [19.319272, 1.5035, 22.995167], [2.279108, 1.5035, 0.013477], [10.239404, 0.0, 15.651403], [13.645515, 0.0, 20.16699], [17.051626, 0.0, 24.682577], [17.523774, 1.5035, 15.652485], [6.331563, 1.5035, 20.168072], [9.737674, 1.5035, 24.683659], [13.622591, 0.0, 16.765216], [17.028702, 0.0, 21.280803], [5.836491, 0.0, 25.79639], [6.33822, 1.5035, 16.764134], [9.744331, 1.5035, 21.279721], [13.150442, 1.5035, 25.795308]]}, "structure_after_relaxing_A": {"symbols": ["O", "O", "O", "O", "O", "O", "O", "O", "O", "O", "O", "O", "O", "O", "O", "O", "O", "O", "O", "O", "O", "O", "O", "O", "O", "O", "O", "O", "O", "O", "O", "O", "O", "O", "O", "O", "Al", "Al", "Al", "Ga", "Ga", "Ga", "Al", "Al", "Al", "Ga", "Ga", "Ga", "Ga", "Ga", "Ga", "Ga", "Ga", "Ga", "Ga", "Ga", "Ga", "Ga", "Ga", "Ga", "O", "O", "O", "O", "O", "O", "O", "O", "O", "O", "O", "O", "O", "O", "O", "O", "O", "O", "O", "O", "O", "O", "O", "O", "O", "O", "O", "O", "O", "O", "O", "O", "O", "O", "O", "O", "Al", "Al", "Al", "Al", "Al", "Al", "Al", "Al", "Al", "Al", "Al", "Al", "Al", "Al", "Al", "Ga", "Ga", "Ga", "Al", "Al", "Al", "Ga", "Ga", "Ga"], "cell": [[14.598322, 0.0, 0.0], [0.0, 3.007, 0.0], [5.847953, 0.0, 27.497277]], "positions": [[3.274133, -0.0, 0.983399], [6.747688, 0.0, 5.634702], [10.155081, 0.0, 10.291248], [10.536478, 1.5035, 1.004899], [13.921645, 1.5035, 5.657478], [2.733193, 1.5035, 10.306148], [12.952576, 0.0, 1.019432], [1.728634, 0.0, 5.692191], [5.141567, 0.0, 10.346377], [5.618254, 1.5035, 0.993714], [9.061015, 1.5035, 5.612234], [12.468365, 1.5035, 10.261776], [8.170888, -0.0, 1.196725], [11.585208, 0.0, 5.845456], [14.994447, 0.0, 10.501274], [0.911156, 1.5035, 1.231681], [4.267866, 1.5035, 5.875997], [7.671783, 1.5035, 10.510301], [9.831817, -0.0, 3.449242], [13.241055, 0.0, 8.10506], [16.655376, 0.0, 12.753791], [2.556159, 1.5035, 3.440215], [5.960077, 1.5035, 8.074518], [9.316786, 1.5035, 12.718835], [5.086375, -0.0, 3.604139], [8.499308, 0.0, 8.258325], [11.873688, -0.0, 12.931084], [12.357899, 1.5035, 3.68874], [15.765249, 1.5035, 8.338282], [4.609688, 1.5035, 12.956802], [14.671183, -0.0, 3.659268], [3.480254, 0.0, 8.315814], [6.953809, 0.0, 12.967117], [7.494749, 1.5035, 3.644368], [10.904619, 1.5035, 8.293038], [14.289786, 1.5035, 12.945617], [4.952054, -0.0, 0.047227], [8.417592, 0.0, 4.650635], [11.824101, -0.0, 9.302194], [12.282793, 1.5035, -0.001399], [1.06382, 1.5035, 4.672768], [4.477468, 1.5035, 9.324188], [13.002163, 0.0, 4.648322], [16.408672, 0.0, 9.29988], [5.275888, 0.0, 13.903289], [5.750474, 1.5035, 4.626328], [9.164123, 1.5035, 9.277748], [12.543471, 1.5035, 13.951915], [14.615052, 0.0, 1.795897], [3.390023, 0.0, 6.456306], [6.808253, 0.0, 11.10802], [7.286635, 1.5035, 1.782475], [10.706545, 1.5035, 6.428083], [14.111001, 1.5035, 11.076349], [3.419689, -0.0, 2.842496], [6.83792, 0.0, 7.49421], [10.211212, -0.0, 12.154619], [10.715263, 1.5035, 2.874167], [14.119719, 1.5035, 7.522433], [2.941307, 1.5035, 12.168041], [13.554389, 0.0, 14.967058], [16.893792, 0.0, 19.482583], [5.704408, -0.0, 23.994648], [6.232049, 1.5035, 14.898652], [9.663146, 1.5035, 19.41014], [13.068351, 1.5035, 23.927142], [8.612909, -0.0, 14.885534], [12.055327, 0.0, 19.383214], [15.457085, -0.0, 23.894632], [15.874598, 1.5035, 14.883728], [4.648565, 1.5035, 19.432097], [8.057175, 1.5035, 23.947818], [3.842702, 0.0, 15.096871], [7.24307, 0.0, 19.61279], [10.650086, -0.0, 24.12168], [10.997691, 1.5035, 15.153022], [14.45752, 1.5035, 19.675222], [17.865878, 1.5035, 24.204364], [5.425809, 0.0, 17.326113], [8.832825, 0.0, 21.835003], [12.233193, -0.0, 26.350922], [12.808339, 1.5035, 17.243429], [16.216697, 1.5035, 21.772571], [19.676526, 1.5035, 26.294771], [15.217132, 0.0, 17.553161], [18.61889, 0.0, 22.064579], [7.462986, 0.0, 26.562259], [8.01872, 1.5035, 17.499975], [11.42733, 1.5035, 22.015696], [14.799619, 1.5035, 26.564065], [10.371487, 0.0, 17.453145], [13.780426, 0.0, 21.96521], [17.119828, -0.0, 26.480735], [17.605866, 1.5035, 17.520651], [6.412748, 1.5035, 22.037653], [9.843846, 1.5035, 26.549141], [15.211264, 0.0, 13.934506], [3.961865, 0.0, 18.49974], [7.370973, 0.0, 23.013444], [7.915239, 1.5035, 13.957763], [11.354944, 1.5035, 18.452626], [14.756548, 1.5035, 22.966889], [8.704922, -0.0, 18.434349], [12.11403, 0.0, 22.948052], [15.462953, -0.0, 27.513287], [15.917669, 1.5035, 18.480904], [19.319273, 1.5035, 22.995166], [2.312703, 1.5035, -0.007247], [10.20126, -0.0, 15.658951], [13.645515, 0.0, 20.16699], [17.041034, -0.0, 24.68239], [17.534717, 1.5035, 15.64835], [6.331564, 1.5035, 20.168072], [9.743488, 1.5035, 24.684572], [13.633183, 0.0, 16.765403], [17.028702, 0.0, 21.280803], [5.874635, 0.0, 25.788842], [6.332407, 1.5035, 16.763221], [9.744332, 1.5035, 21.279721], [13.1395, 1.5035, 25.799443]]}}, "run_times": ["r²SCAN relaxation of a strained layer in the DFT code, 2 runs (20 atoms): 19 to 23 s each on 16 vCPUs (AMD EPYC).", "r²SCAN bands and permittivity of a strained layer in the DFT code, 2 runs (20 atoms): 30 to 104 s each on 16 vCPUs (AMD EPYC, Intel Xeon).", "r²SCAN, HSE06, dielectric-dependent hybrid and spin–orbit levels of a strained layer in the DFT code, 2 runs (20 atoms): 27 to 35 s each on 16 vCPUs (AMD EPYC).", "r²SCAN relaxation of the superlattice (120 atoms): 51 s on 16 vCPUs (Intel Xeon)."]}